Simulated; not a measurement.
{"formula": "BaNi2Si2", "space_group": "Cmcm", "property": "shifts of the vibrations at Γ with pressure", "method": {"name": "harmonic modes at Γ, from force constants by perturbation theory in r²SCAN, in cells with 2% less and more volume, with the shape and atoms relaxed", "program": "The DFT code, with our own scripts for the modes and their slopes", "known_error": "In our only test on a metal, Sb, the slope was nearly twice the measured one, while in 14 insulators without moments, half of 62 measured slopes, all under 10 cm⁻¹ per GPa, were met within 0.4."}, "notes": ["A Grüneisen parameter is −d ln ν/d ln V, and a slope is that times the frequency over the bulk modulus, both at zero pressure and 0 K.", "Under 50 cm⁻¹ neither a Grüneisen parameter nor a slope counts as a value, since a small error in the forces can change them much.", "In our tests, two codes' Grüneisen parameters differed by up to 0.15 for lines above 170 cm⁻¹, and mostly by up to 0.4 for those from 90 to 150, and none under 90 was compared. For a line near 90 cm⁻¹ that pressure softens fast, they were −5.9 and −4.4.", "In our tests on 20 non-magnetic metals in r²SCAN, 1.5 times the k-points along each axis changed the highest line's Grüneisen parameter by 3% or less in 18, and by 10 and 14% in the other two.", "The k-points can move a metal's low modes far: in our tests a denser mesh raised one by half in one metal, and made a large imaginary one real in another."], "caution": "Some of these results are doubtful; see the notes after them.", "structure": {"cell": {"a": 6.45, "b": 5.326, "c": 11.484}, "sites": [["Ba", "4c", 0, 0.2029, 0.25], ["Ni", "8e", 0.204, 0, 0], ["Si", "8f", 0, 0.3113, 0.565]], "relaxed_in": "r²SCAN", "starting_structure": "a measured one from the Crystallography Open Database"}, "values": {"highest_mode_slope_cm-1_per_GPa": 4.4, "highest_mode_gruneisen_parameter": 0.7, "least_gruneisen_parameter_of_modes_from_50_cm-1": 0.68, "modes": [{"frequency_cm-1": 37, "symmetry": "B1g", "allowed_in": "Raman", "gruneisen_parameter": null, "slope_cm-1_per_GPa": null, "kinetic_energy_and_motion": "Ba 99%"}, {"frequency_cm-1": 39, "symmetry": "Au", "allowed_in": "neither Raman nor infrared", "gruneisen_parameter": null, "slope_cm-1_per_GPa": null, "kinetic_energy_and_motion": "Ni 68%, Si 32%"}, {"frequency_cm-1": 50, "symmetry": "B3u", "allowed_in": "infrared", "gruneisen_parameter": null, "slope_cm-1_per_GPa": null, "kinetic_energy_and_motion": "Ba 56%, Ni 30%"}, {"frequency_cm-1": 75, "symmetry": "B1u", "allowed_in": "infrared", "gruneisen_parameter": 2.3, "slope_cm-1_per_GPa": 2.7, "kinetic_energy_and_motion": "Ni 72%, Si 28%"}, {"frequency_cm-1": 80, "symmetry": "Ag", "allowed_in": "Raman", "gruneisen_parameter": 2.1, "slope_cm-1_per_GPa": 2.6, "kinetic_energy_and_motion": "Ba 99%"}, {"frequency_cm-1": 99, "symmetry": "B2u", "allowed_in": "infrared", "gruneisen_parameter": 1.6, "slope_cm-1_per_GPa": 2.4, "kinetic_energy_and_motion": "Ni 74%, Si 25%"}, {"frequency_cm-1": 103, "symmetry": "B3g", "allowed_in": "Raman", "gruneisen_parameter": 2.9, "slope_cm-1_per_GPa": 4.5, "kinetic_energy_and_motion": "Ba 100%"}, {"frequency_cm-1": 112, "symmetry": "B2u", "allowed_in": "infrared", "gruneisen_parameter": 2.3, "slope_cm-1_per_GPa": 4.0, "kinetic_energy_and_motion": "Ba 55%, Ni 36%"}, {"frequency_cm-1": 131, "symmetry": "B1u", "allowed_in": "infrared", "gruneisen_parameter": 2.6, "slope_cm-1_per_GPa": 5.2, "kinetic_energy_and_motion": "Ba 55%, Ni 39%"}, {"frequency_cm-1": 144, "symmetry": "B1g", "allowed_in": "Raman", "gruneisen_parameter": 0.7, "slope_cm-1_per_GPa": 1.6, "kinetic_energy_and_motion": "Ni 93%"}, {"frequency_cm-1": 147, "symmetry": "B2g", "allowed_in": "Raman", "gruneisen_parameter": 0.8, "slope_cm-1_per_GPa": 1.8, "kinetic_energy_and_motion": "Ni 95%"}, {"frequency_cm-1": 191, "symmetry": "B1g", "allowed_in": "Raman", "gruneisen_parameter": 0.69, "slope_cm-1_per_GPa": 2.0, "kinetic_energy_and_motion": "Ni 80%, Si 20%"}, {"frequency_cm-1": 194, "symmetry": "B2g", "allowed_in": "Raman", "gruneisen_parameter": 0.78, "slope_cm-1_per_GPa": 2.3, "kinetic_energy_and_motion": "Ni 80%, Si 20%"}, {"frequency_cm-1": 212, "symmetry": "B1u", "allowed_in": "infrared", "gruneisen_parameter": 1.2, "slope_cm-1_per_GPa": 3.9, "kinetic_energy_and_motion": "Si 75%, Ni 24%"}, {"frequency_cm-1": 213, "symmetry": "B2u", "allowed_in": "infrared", "gruneisen_parameter": 1.08, "slope_cm-1_per_GPa": 3.5, "kinetic_energy_and_motion": "Si 75%, Ni 25%"}, {"frequency_cm-1": 225, "symmetry": "B3g", "allowed_in": "Raman", "gruneisen_parameter": 0.74, "slope_cm-1_per_GPa": 2.5, "kinetic_energy_and_motion": "Ni 78%, Si 22%"}, {"frequency_cm-1": 226, "symmetry": "Ag", "allowed_in": "Raman", "gruneisen_parameter": 0.79, "slope_cm-1_per_GPa": 2.7, "kinetic_energy_and_motion": "Ni 78%, Si 21%"}, {"frequency_cm-1": 275, "symmetry": "B3g", "allowed_in": "Raman", "gruneisen_parameter": 1.18, "slope_cm-1_per_GPa": 5.0, "kinetic_energy_and_motion": "Si 98%"}, {"frequency_cm-1": 292, "symmetry": "Ag", "allowed_in": "Raman", "gruneisen_parameter": 0.76, "slope_cm-1_per_GPa": 3.4, "kinetic_energy_and_motion": "Si 99%"}, {"frequency_cm-1": 377, "symmetry": "B2u", "allowed_in": "infrared", "gruneisen_parameter": 0.8, "slope_cm-1_per_GPa": 4.6, "kinetic_energy_and_motion": "Si 73%, Ni 27%; stretches Ni–Si"}, {"frequency_cm-1": 380, "symmetry": "B1u", "allowed_in": "infrared", "gruneisen_parameter": 0.8, "slope_cm-1_per_GPa": 4.7, "kinetic_energy_and_motion": "Si 73%, Ni 27%; stretches Ni–Si"}, {"frequency_cm-1": 384, "symmetry": "B1g", "allowed_in": "Raman", "gruneisen_parameter": 0.85, "slope_cm-1_per_GPa": 5.0, "kinetic_energy_and_motion": "Si 74%, Ni 26%; stretches Ni–Si"}, {"frequency_cm-1": 388, "symmetry": "B2g", "allowed_in": "Raman", "gruneisen_parameter": 0.86, "slope_cm-1_per_GPa": 5.1, "kinetic_energy_and_motion": "Si 75%, Ni 25%; stretches Ni–Si"}, {"frequency_cm-1": 391, "symmetry": "B3u", "allowed_in": "infrared", "gruneisen_parameter": 0.87, "slope_cm-1_per_GPa": 5.2, "kinetic_energy_and_motion": "Si 68%, Ni 32%; stretches Ni–Si"}, {"frequency_cm-1": 393, "symmetry": "Au", "allowed_in": "neither Raman nor infrared", "gruneisen_parameter": 0.87, "slope_cm-1_per_GPa": 5.2, "kinetic_energy_and_motion": "Si 68%, Ni 32%; stretches Ni–Si"}, {"frequency_cm-1": 410, "symmetry": "B3g", "allowed_in": "Raman", "gruneisen_parameter": 0.68, "slope_cm-1_per_GPa": 4.2, "kinetic_energy_and_motion": "Si 79%, Ni 21%; stretches Ni–Si"}, {"frequency_cm-1": 411, "symmetry": "Ag", "allowed_in": "Raman", "gruneisen_parameter": 0.7, "slope_cm-1_per_GPa": 4.4, "kinetic_energy_and_motion": "Si 79%, Ni 20%; stretches Ni–Si"}], "bulk_modulus_GPa": 66, "percent_change_of_axes_for_1_percent_of_volume": {"a": 0.25, "b": 0.19, "c": 0.56}}, "ground_state": {"method": "r²SCAN", "program": "dft", "energy_above_hull_meV_per_atom": 0, "magnetic_order": "none"}, "notes_on_the_results": {"notes": ["If it's really a metal, free electrons largely hide the infrared lines.", "A separate calculation of its harmonic spectrum, by frozen waves, found no imaginary mode at its own wavevectors."]}, "run_times": {"this_property": ["r²SCAN relaxation in a fixed cell, 4 runs (10 atoms, 512 k-points): from 41 s (4 steps) to 93 s (3 steps) on 4 vCPUs, summing to 4.3 min.", "r²SCAN relaxation in a fixed cell, 2 runs (10 atoms, 512 k-points, 2 steps): 16 to 17 s each on 16 vCPUs (AMD EPYC).", "r²SCAN DFPT Γ-point phonons with their ground state, 3 runs (10 atoms, 512 k-points): 12 to 14 min each on 16 vCPUs (AMD EPYC), summing to 39 min.", "Together these used 11 vCPU-hours."]}}